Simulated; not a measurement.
{"formula": "BaCoNbO5", "space_group": "C2/c", "property": "phonon spectrum", "method": {"name": "harmonic phonons by finite displacements in r²SCAN+U", "program": "Our DFT code for the forces and phonopy 4.13 for the interpolation, with our own scripts for the force constants and sums", "known_error": "In our tests of r²SCAN, 11 of 136 crystals with a measured structure had an imaginary mode, and in 7 crystals whose lowest mode was at 20i to 73i cm⁻¹, VASP's lay within 9 cm⁻¹ of it."}, "notes": ["The force constants are from frozen waves at 6 distinct wavevectors, on a superlattice that is at least 11 Å across.", "The LO–TO splitting is from Born charges and ε∞ found by perturbation theory in our DFT code with PBEsol+U, on the crystal as relaxed in PBEsol+U, with a U of 3.32 eV on Co, so the longitudinal modes and the highest frequency are less sure than the rest.", "The zone's boundary is listed only where a wave doubles the cell.", "The dispersion's lines are in the reciprocal axes of the conventional cell, and run from Γ up to the wave that doubles the primitive cell. A point with * is interpolated, which is least sure for the lowest branches, and can make a real mode imaginary. At ζ = 0 the longitudinal modes have their shift for that direction.", "A negative frequency is an imaginary one.", "Wavevectors q are in the reciprocal axes of the conventional cell. After ≡ comes the shortest equivalent one.", "The remaining notes are on the crystal's structure and ground state.", "In our tests on oxides, the gap in r²SCAN with a U missed measured ones by 0.5 eV on average, and was about as often too wide as too narrow.", "r²SCAN+U can choose the wrong magnetic order, or give one to a crystal that really has none."], "caution": "Some of these results are doubtful; see the notes after them.", "structure": {"cell": {"a": 6.88, "b": 9.598, "c": 7.525, "beta": 111.66}, "sites": [["Ba", "4e", 0, 0.3306, 0.25], ["Co", "4e", 0, 0.6842, 0.25], ["Nb", "4a", 0, 0, 0], ["O", "4e", 0, 0.0559, 0.25], ["O", "8f", 0.0824, 0.1935, 0.5966], ["O", "8f", 0.1987, 0.4377, 0.9127]], "relaxed_in": "r²SCAN+U (U = 2.3 eV on Co)", "starting_structure": "a calculated one from the Alexandria database"}, "values": {"has_imaginary_modes": true, "most_imaginary_frequency_cm-1": -157, "most_imaginary_at": "q = (1, 0, 0) ≡ (0, 1, 0)", "highest_frequency_cm-1": 860, "optical_frequencies_at_gamma_cm-1": [-155, 48, 52, 65, 81, 119, 123, 128, 140, 160, 177, 188, 199, 201, 222, 228, 243, 253, 254, 269, 274, 285, 306, 328, 340, 345, 355, 357, 366, 386, 402, 409, 409, 424, 450, 457, 472, 485, 520, 534, 554, 566, 687, 754, 860], "frequencies_at_zone_boundary_cm-1": {"q = (1, 0, 0) ≡ (0, 1, 0)": [-157, -14, 34, 62, 75, 93, 102, 107, 118, 121, 130, 146, 182, 185, 186, 204, 214, 226, 227, 230, 239, 253, 261, 293, 295, 306, 323, 325, 336, 363, 368, 387, 389, 401, 408, 433, 437, 450, 458, 464, 506, 525, 547, 561, 698, 699, 757, 855], "q = (1/2, 1/2, 0)": [-116, 10, 57, 58, 82, 83, 97, 105, 122, 127, 128, 130, 175, 176, 185, 194, 205, 218, 221, 234, 245, 250, 267, 282, 308, 310, 319, 328, 355, 363, 366, 378, 382, 396, 399, 430, 434, 461, 467, 482, 516, 527, 542, 561, 678, 708, 748, 860], "q = (1, 0, 1/2) ≡ (0, 1, 1/2)": [-51, -51, 52, 52, 92, 92, 110, 110, 124, 124, 155, 155, 176, 176, 206, 206, 221, 221, 243, 243, 260, 260, 291, 291, 311, 311, 334, 334, 341, 341, 353, 353, 394, 394, 404, 404, 444, 444, 479, 479, 523, 523, 553, 553, 695, 695, 814, 814], "q = (0, 0, 1/2)": [-8, -8, 45, 45, 82, 82, 94, 94, 116, 116, 168, 168, 188, 188, 208, 208, 215, 215, 230, 230, 250, 250, 277, 277, 316, 316, 335, 335, 349, 349, 373, 373, 389, 389, 392, 392, 449, 449, 462, 462, 541, 541, 550, 550, 702, 702, 827, 827], "q = (1/2, 1/2, 1/2)": [26, 36, 59, 70, 84, 88, 104, 105, 111, 120, 159, 164, 178, 193, 194, 198, 220, 226, 227, 238, 251, 260, 278, 290, 301, 318, 318, 325, 330, 337, 371, 372, 382, 387, 420, 422, 445, 447, 469, 473, 516, 540, 554, 558, 690, 694, 814, 820]}, "dispersion_cm-1": {"(ζ, 0, 0)": {"ζ = 0": [0, 0, 0, 48, 52, 65, 81, 109, 119, 123, 128, 142, 177, 188, 196, 201, 222, 228, 235, 253, 254, 269, 274, 285, 306, 316, 340, 341, 345, 357, 366, 386, 402, 409, 409, 412, 450, 457, 462, 472, 520, 521, 554, 566, 636, 687, 754, 860], "ζ = 1/2*": [-93, -9, 45, 63, 67, 78, 94, 106, 121, 122, 134, 161, 171, 173, 190, 196, 200, 220, 227, 236, 237, 255, 262, 296, 307, 313, 327, 334, 343, 349, 368, 369, 384, 399, 413, 420, 446, 449, 468, 482, 526, 534, 535, 554, 689, 699, 744, 859], "ζ = 1": [-157, -14, 34, 62, 75, 93, 102, 107, 118, 121, 130, 146, 182, 185, 186, 204, 214, 226, 227, 230, 239, 253, 261, 293, 295, 306, 323, 325, 336, 363, 368, 387, 389, 401, 408, 433, 437, 450, 458, 464, 506, 525, 547, 561, 698, 699, 757, 855]}, "(0, ζ, 0)": {"ζ = 0": [-155, 0, 0, 0, 48, 52, 65, 81, 119, 123, 133, 140, 160, 177, 190, 199, 201, 228, 234, 243, 253, 255, 269, 274, 306, 328, 330, 345, 345, 355, 366, 383, 386, 409, 409, 410, 424, 457, 472, 477, 485, 534, 554, 566, 658, 704, 754, 860], "ζ = 1/2*": [-136, -22, 22, 50, 66, 78, 94, 108, 111, 119, 123, 135, 157, 172, 197, 199, 199, 228, 236, 240, 243, 263, 264, 292, 300, 310, 314, 338, 346, 349, 366, 386, 386, 396, 415, 435, 438, 442, 457, 476, 498, 530, 551, 559, 664, 711, 761, 858], "ζ = 1": [-157, -14, 34, 62, 75, 93, 102, 107, 118, 121, 130, 146, 182, 185, 186, 204, 214, 226, 227, 230, 239, 253, 261, 293, 295, 306, 323, 325, 336, 363, 368, 387, 389, 401, 408, 433, 437, 450, 458, 464, 506, 525, 547, 561, 698, 699, 757, 855]}, "(0, 0, ζ)": {"ζ = 0": [-146, 0, 0, 0, 48, 52, 81, 99, 119, 123, 128, 140, 177, 188, 199, 201, 222, 228, 241, 253, 254, 261, 269, 285, 306, 319, 340, 345, 348, 357, 366, 380, 386, 402, 409, 409, 427, 450, 457, 472, 520, 534, 554, 566, 687, 713, 754, 860], "ζ = 1/4*": [-111, 19, 40, 55, 61, 78, 87, 103, 104, 131, 147, 151, 179, 188, 193, 209, 216, 230, 236, 240, 245, 268, 272, 275, 305, 325, 332, 341, 344, 359, 372, 382, 382, 396, 396, 405, 440, 449, 454, 469, 526, 540, 555, 558, 693, 709, 780, 855], "ζ = 1/2": [-8, -8, 45, 45, 82, 82, 94, 94, 116, 116, 168, 168, 188, 188, 208, 208, 215, 215, 230, 230, 250, 250, 277, 277, 316, 316, 335, 335, 349, 349, 373, 373, 389, 389, 392, 392, 449, 449, 462, 462, 541, 541, 550, 550, 702, 702, 827, 827]}}, "density_of_states": {"bin_width_cm-1": 50, "percent_of_modes": [3, 8, 10, 8, 11, 7, 11, 10, 7, 6, 5, 3, 0, 3, 2, 2, 1, 1], "percent_imaginary": 2.1}, "mean_frequency_cm-1": null, "zero_point_energy_meV_per_atom": null, "vibrational_entropy_J_per_K_mol_atoms": null, "isochoric_heat_capacity_J_per_K_mol_atoms": null}, "ground_state": {"method": "r²SCAN+U", "program": "our DFT code", "energy_above_hull_meV_per_atom": 96, "magnetic_order": "antiferromagnetic"}, "notes_on_the_results": {"notes": ["There are imaginary modes at 5 of the 6 wavevectors that were calculated. The lowest calculated mode is 157i cm⁻¹ at the zone-boundary point q = (1, 0, 0) ≡ (0, 1, 0). It has 39% of its kinetic energy on O, 32% on Co and 29% on Nb, and moves the atoms mostly along a. O moves furthest. So the crystal would distort at 0 K, unless zero-point motion prevents it. Heat can make such a structure stable, which harmonic phonons can't show.", "The optical frequencies at Γ are without the shift of the longitudinal modes, which takes none above the highest.", "The sums over the modes don't count as values, since they need every mode to be real. With every imaginary mode, which is 2.1% of all, taken as a real one of the same size, the sums over the zone give a mean frequency of 316 cm⁻¹, a zero-point energy of 58.7 meV per atom, and at 298 K an entropy of 23.2 and a heat capacity of 20.0 J/(K·mol of atoms). The lowest gap in the spectrum runs from 566 to 633 cm⁻¹.", "The forces are those of its calculated antiferromagnetic order at 0 K."]}, "run_times": {"this_property": ["Our DFT code, r²SCAN+U single point, 122 runs (spin-polarised): from 39 s (32 atoms, 64 k-points) to 6.9 min (64 atoms, 32 k-points) on 16 vCPUs, summing to 5.3 h.", "Our DFT code, PBEsol+U single point, 2 runs (32 atoms, 24 k-points, spin-polarised): 37 to 50 s each on 4 vCPUs (Intel Xeon).", "Our DFT code, PBEsol+U single point (32 atoms, 90 k-points, spin-polarised): 48 s on 16 vCPUs (Intel Xeon).", "Our DFT code, PBEsol+U search for the lowest filling of the orbitals (32 atoms, 6 k-points, spin-polarised, light settings): 68 s on 4 vCPUs (AMD EPYC).", "Our DFT code, PBEsol+U relaxation (32 atoms, 24 k-points, spin-polarised, 6 steps): 44 s on 16 vCPUs (Intel Xeon).", "Our DFT code, PBEsol+U single point with band energies, 3 runs (32 atoms, 90 k-points, spin-polarised): from 47 s (bands at 34 k-points) to 1.9 min (bands at 65 k-points) on 16 vCPUs (Intel Xeon), summing to 3.8 min.", "Our DFT code, PBEsol+U DFPT permittivity and Born charges with their ground state (32 atoms, 48 k-points, further k-points of its own for the field's response, spin-polarised): 7.4 min on 16 vCPUs (Intel Xeon).", "phonopy, phonon spectrum and thermal properties from given force constants (16 atoms): 6 s on 4 vCPUs (AMD EPYC).", "phonopy, phonon density of states from given force constants (16 atoms): 3 s on 4 vCPUs (AMD EPYC).", "phonopy, phonon dispersion from given force constants (16 atoms): 1 s on 4 vCPUs (AMD EPYC).", "Together these used 88 vCPU-hours."]}}